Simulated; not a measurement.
{"formula": "YIrGa4", "space_group": "Cmcm", "property": "electric field gradients and quadrupole couplings", "method": {"name": "r²SCAN", "program": "dft", "known_error": "These runs use's own PAW data, which differ from the ground state's."}, "notes": ["The gradients are for atoms at rest. Vzz is the tensor's principal value of largest size. A coupling is the size of eQVzz/h, for the isotope's tabulated quadrupole moment Q (Stone, IAEA, INDC(NDS)-0833, 2021). A site's number counts its element's sites in the structure's order.", "Spin–orbit coupling is left out, which can move the gradients at and beside Ir. In our tests it moved some heavy elements' by next to nothing, and Bi's in Bi₂Se₃ by over half."], "caution": "Some of these results are doubtful; see the notes after them.", "values": {"sites": {"Y": {"Vzz_1e21_V_per_m2": 5.52, "asymmetry": 0.38}, "Ir": {"Vzz_1e21_V_per_m2": 12.2, "asymmetry": 0.36, "Vzz_axis": "along c", "isotope": "191Ir", "quadrupole_coupling_size_MHz": 241, "highest_NQR_line_MHz": 123}, "Ga1": {"Vzz_1e21_V_per_m2": -6.66, "asymmetry": 0.86, "isotope": "69Ga", "quadrupole_coupling_size_MHz": 27.6, "highest_NQR_line_MHz": 15.4}, "Ga2": {"Vzz_1e21_V_per_m2": -15.3, "asymmetry": 0.03, "isotope": "69Ga", "quadrupole_coupling_size_MHz": 63.2, "highest_NQR_line_MHz": 31.6}, "Ga3": {"Vzz_1e21_V_per_m2": 6.58, "asymmetry": 0.34, "isotope": "69Ga", "quadrupole_coupling_size_MHz": 27.2, "highest_NQR_line_MHz": 13.9}}}, "structure": {"cell": {"a": 4.217, "b": 15.465, "c": 6.6}, "sites": [["Y", "4c", 0, 0.3754, 0.25], ["Ir", "4c", 0, 0.7199, 0.25], ["Ga", "4a", 0, 0, 0], ["Ga", "4c", 0, 0.5625, 0.25], ["Ga", "8f", 0, 0.1808, 0.0493]], "relaxed_in": "r²SCAN", "starting_structure": "a calculated one from the Open Quantum Materials Database"}, "ground_state": {"method": "r²SCAN", "program": "dft", "energy_above_hull_meV_per_atom": 63, "magnetic_order": "none"}, "notes_on_the_results": {"notes": ["By Löwdin's projections in the DFT code, Ir's d orbitals hold 8.13 electrons, and dxy + dx²−y² − (dxz + dyz)/2 − dz² is −0.01, with z along the axis of Vzz. These counts move charge from anions to cations, so they compare only between sites with like neighbours, and to about 0.03 electron. A positive imbalance makes Vzz more positive, but uneven p orbitals, which aren't counted, often outweigh it.", "The gradient at Ir is less sure than the known error says.", "At Y, Ga1, Ga2 and Ga3, a coarser mesh of k-points may change the gradient by up to a quarter, or by 0.04 × 10²¹ V/m² where it is small.", "Where the asymmetry is near 1, Vzz's sign and axis say little."]}, "run_times": {"this_property": ["r²SCAN single point with electric field gradients (12 atoms, 900 k-points): 71 s on 4 vCPUs (Intel Xeon).", "r²SCAN single point with electric field gradients on a coarser k-mesh as a check (12 atoms, 480 k-points): 44 s on 4 vCPUs (Intel Xeon).", "r²SCAN single point (12 atoms, 480 k-points): 14 s on 16 vCPUs (AMD EPYC).", "Together these used 11 vCPU-minutes."]}}